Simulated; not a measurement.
{"formula": "Mn2PdS4", "space_group": "Fd-3m", "property": "relaxed structure and formation energy", "method": {"name": "r²SCAN", "program": "dft", "known_error": "On magnetic metals in our tests, it missed measured formation enthalpies by 0.08 eV per atom and volumes by 2% on average. Its competing phases and elements may have used any of our builds. Put on one zero, their energies agreed within 0.13 meV per atom in nine of ten, but about one magnetic run in fifty ended in another state."}, "notes": ["A learned potential took the relaxation's first steps, and DFT finished it. No distortion of lower symmetry was looked for, except any that an order of spins or orbitals brings, so the crystal may be unstable against one.", "The hull is built from a list of measured and predicted phases of these elements, in the same method. Most of those were relaxed by a learned potential and then loosely by DFT, which in a few left the potential's cell as it was.", "In our tests the cohesive energies of 22 transition metals missed by 0.4 eV per atom on average, and a compound carries its elements' errors in proportion.", "The states at the Fermi level are averaged over about 0.1 eV.", "Our list of phases has no other structure of this formula, so none was compared.", "Without a U, r²SCAN can turn an insulating sulfide or selenide with moments into a metal, as r²SCAN did GaV₄S₈ in our tests, though most such metals had no gap in HSE06 either.", "r²SCAN can give a metal moments that are too large, or that the real one lacks, and can choose the wrong order."], "values": {"formation_energy_eV_per_atom": -0.74, "energy_above_hull_meV_per_atom": 48, "cohesive_energy_eV_per_atom": 3.94, "band_gap_eV": 0.0, "states_at_fermi_level_per_eV_per_atom": 0.32, "unenhanced_sommerfeld_coefficient_mJ_per_K2_per_mol_of_atoms": 0.76, "density_g_per_cm3": 4.6, "volume_Å3_per_atom": 17.75, "magnetic_order": "ferrimagnetic", "kind_of_order_is_decided_in_this_method": true, "net_moment_μB_per_formula_unit": 6.08, "dimensions_of_bonding": 3, "is_polar": false, "nearest_neighbours_Å": {"Pd–S": 2.34, "Mn–S": 2.4}, "neighbours": {"Mn": "6 S at 2.40 Å [MnS₆ octahedron, angles 85 to 95°]", "Pd": "4 S at 2.34 Å [PdS₄ tetrahedron]", "S": "1 Pd at 2.34 Å and 3 Mn at 2.40 Å"}, "shortest_distances_of_other_pairs_Å": {"Mn–Mn": 3.53}, "lowest_mixture_of_other_formulas": [{"formula": "MnS2", "space_group": "P-3m1", "share_of_atoms": 0.429, "formation_energy_eV_per_atom": -0.782, "structure_is_by_analogy": true}, {"formula": "MnS", "space_group": "F-43m", "share_of_atoms": 0.286, "formation_energy_eV_per_atom": -1.12, "structure_is_from": "the Materials Project"}, {"formula": "PdS", "space_group": "P4_2/m", "share_of_atoms": 0.286, "formation_energy_eV_per_atom": -0.467, "structure_is_from": "the Materials Project"}], "energy_above_that_mixture_meV_per_atom": 48}, "structure": {"origin_choice": 2, "cell": {"a": 9.98}, "sites": [["Mn", "16c", 0, 0, 0], ["Pd", "8b", 0.375, 0.375, 0.375], ["S", "32e", 0.2397, 0.2397, 0.2397]], "relaxed_in": "r²SCAN", "before_relaxation": {"source": "a calculated one, made by putting other elements into a structure from the Materials Project or the Crystallography Open Database and relaxing it with the learned potential PET-OMat", "space_group": "Fd-3m", "origin_choice": 2, "cell": {"a": 9.836}, "sites": [["Mn", "16c", 0, 0, 0], ["Pd", "8b", 0.375, 0.375, 0.375], ["S", "32e", 0.2379, 0.2379, 0.2379]]}}, "notes_on_the_results": {"notes": ["Through its 6 S, Mn shares edges with 6 Mn, and corners with 6 Pd. Through its 4 S, Pd shares corners with 12 Mn.", "The formation energy is relative to antiferromagnetic δ-Mn (lower in r²SCAN than its usual form), fcc Pd (ferromagnetic in r²SCAN, unlike the real metal; the moments lower that metal by about 10 meV per Pd atom) and orthorhombic S₈.", "The MnS in the mixture lies 45 meV per atom below its usual form, which is in space group Fm-3m (COD 9008675).", "The relaxed crystal is itself among the listed phases, one from Alexandria."]}, "run_times": {"relaxation_and_ground_state": ["The learned potential PET-OMat, first guess at the structure, which DFT may not use (14 atoms): 9 s on 4 vCPUs (AMD EPYC).", "r²SCAN single point, 3 runs (14 atoms, spin-polarised): from 10 s (4×4×4 k-mesh) to 18 s (7×7×7 k-mesh) on 4 vCPUs (AMD EPYC), summing to 40 s.", "r²SCAN single point, 13 runs (spin-polarised): from 8 s (14 atoms, 6×6×6 k-mesh, light settings) to 32 s (28 atoms, 108 k-points, light settings) on 16 vCPUs (AMD EPYC), summing to 4.6 min.", "r²SCAN relaxation, 2 runs (spin-polarised, 5 steps): 12 s (14 atoms, 6×6×6 k-mesh) and 50 s (28 atoms, 108 k-points) on 16 vCPUs (AMD EPYC).", "r²SCAN single point (14 atoms, 6×6×6 k-mesh, spin-polarised, light settings): 33 s on 4 vCPUs (AMD EPYC).", "r²SCAN single point with band energies (14 atoms, 7×7×7 k-mesh, bands at 45 k-points, spin-polarised): 11 s on 16 vCPUs (AMD EPYC).", "Together these used 99 vCPU-minutes."]}}